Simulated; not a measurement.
{"formula": "HfTa2Rh5", "space_group": "Pbam", "property": "plasma frequency and Fermi velocity", "method": {"name": "r²SCAN", "program": "The DFT code and BoltzTraP2 26.3.1", "known_error": "In our tests on 28 metals, its plasma frequencies missed the measured ones by 13% in the median and were mostly too high, most of all in the magnets Fe and FeSn, at 1.7 and 2.6 times the measured."}, "notes": ["BoltzTraP2 interpolated the bands from 972 irreducible k-points. The sums over the Fermi surface are at 300 K, without spin–orbit coupling. The plasma frequency is Drude's, unscreened. All electrons are taken to have one mean free path λ, which isn't calculated. Correlations that make electrons heavier are left out."], "values": {"plasma_frequency_eV": 2.6, "rms_fermi_velocity_1e5_m_per_s": 2.24, "resistivity_times_mean_free_path_1e-16_ohm_m2": 18.5, "lowest_plasma_frequency_eV": 2.18, "highest_plasma_frequency_eV": 3.07, "resistivity_times_mean_free_path_along_best_axis_1e-16_ohm_m2": 13.2, "resistivity_times_mean_free_path_along_worst_axis_1e-16_ohm_m2": 27.0}, "structure": {"cell": {"a": 5.538, "b": 11.03, "c": 4.077}, "sites": [["Hf", "2a", 0, 0, 0], ["Ta", "4h", 0.177, 0.3536, 0.5], ["Rh", "2c", 0, 0.5, 0], ["Rh", "4g", 0.0613, 0.7534, 0], ["Rh", "4h", 0.2082, 0.1154, 0.5]], "relaxed_in": "r²SCAN", "starting_structure": "a calculated one from the Alexandria database"}, "ground_state": {"method": "r²SCAN", "program": "dft", "energy_above_hull_meV_per_atom": 85, "magnetic_order": "none"}, "notes_on_the_results": {"notes": ["The plasma frequency is 3.07 eV along c, 2.49 along a and 2.18 along b, with a root mean square of 2.60. On their own k-mesh, these sums have 0.81 states per eV and atom at the Fermi level.", "The resistivity times λ is 13.2 × 10⁻¹⁶ Ω m² along c, 20.2 along a and 27.0 along b, with a harmonic mean of 18.5."]}, "run_times": {"this_property": ["r²SCAN single point with band energies, 8 runs (16 atoms, 180 k-points): from 21 s (bands at 64 k-points) to 3.1 min (bands at 320 k-points) on 16 vCPUs (Intel Xeon), summing to 7.5 min.", "BoltzTraP2, band interpolation and Boltzmann transport, 4 runs (16 atoms, 12 bands): from 2 s (64 irreducible k-points) to 6 s (972 irreducible k-points) on 4 vCPUs (AMD EPYC), summing to 14 s.", "Together these used 2.0 vCPU-hours."]}}